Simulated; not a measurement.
{"formula": "CaMg30VO32", "space_group": "P4/mmm", "property": "refractive index and optical absorption", "method": {"name": "r²SCAN+U by independent particles, moved to HSE06's gap, without excitons, local fields, phonons or spin–orbit coupling", "program": "dft", "known_error": "We have no test on magnets, and in our tests on 54 other crystals with direct gaps over 1.2 eV, it missed the refractive index measured below the gap by 3% on average."}, "notes": ["In a magnet one shift for all transitions is crude, and those within an ion's own shell, which colour many such crystals, are missing.", "The onsets share the error of HSE06's gap. In our tests on seven magnetic oxides of Ti or V, HSE06's gap was 0.9 to 2.2 eV wider than the measured one.", "The remaining notes are on the crystal's structure and ground state.", "In our tests on oxides, the gap in r²SCAN with a U missed measured ones by 0.5 eV on average, and was about as often too wide as too narrow.", "r²SCAN+U can choose the wrong magnetic order, or give one to a crystal that really has none."], "caution": "Some of these results are doubtful; see the notes after them.", "values": {"refractive_index_at_long_wavelengths": 1.72, "electronic_permittivity": 2.95, "refractive_index_at_589_nm": 1.74, "refractive_index_at_589_nm_by_polarisation": {"across c": 1.74, "along c": 1.73}, "birefringence_at_long_wavelengths": 0.001, "birefringence_at_589_nm": 0.001, "abbe_number": 60, "onset_of_direct_absorption_at_1_per_μm_eV": 5.76, "onset_above_band_gap_eV": 2.56, "onset_of_direct_absorption_at_10_per_μm_eV": 6.79, "direct_absorption_at_589_nm_per_μm": 0, "efficiency_of_an_ideal_solar_cell_0.5_μm_thick_by_direct_absorption_percent": 0.0}, "structure": {"cell": {"a": 8.466, "c": 8.464}, "sites": [["Ca", "1a", 0, 0, 0], ["Mg", "1b", 0, 0, 0.5], ["Mg", "1d", 0.5, 0.5, 0.5], ["Mg", "2e", 0, 0.5, 0.5], ["Mg", "2f", 0, 0.5, 0], ["Mg", "4j", 0.2526, 0.2526, 0], ["Mg", "4k", 0.2503, 0.2503, 0.5], ["Mg", "8s", 0.2531, 0, 0.253], ["Mg", "8t", 0.2498, 0.5, 0.2507], ["V", "1c", 0.5, 0.5, 0], ["O", "2g", 0, 0, 0.2627], ["O", "2h", 0.5, 0.5, 0.2546], ["O", "4i", 0, 0.5, 0.2527], ["O", "4l", 0.2623, 0, 0], ["O", "4m", 0.252, 0, 0.5], ["O", "4n", 0.2473, 0.5, 0], ["O", "4o", 0.2502, 0.5, 0.5], ["O", "8r", 0.2501, 0.2501, 0.2498]], "relaxed_in": "r²SCAN+U (U = 1 eV on V)", "starting_structure": "a calculated one from the Materials Project"}, "ground_state": {"method": "r²SCAN+U", "program": "dft", "energy_above_hull_meV_per_atom": 20, "magnetic_order": "ferromagnetic", "kind_of_order_is_decided_in_this_method": false}, "notes_on_the_results": {"notes": ["Every transition is moved up by 0.68 eV, which makes the least direct gap 3.22 eV, as in HSE06. That is also its band gap, to within 0.02 eV. The calculated cell is nearly 32 copies of a smaller one, whose bands it folds together, so the least direct gap here may be an indirect gap of that smaller cell.", "The transition across r²SCAN+U's least direct gap, at Γ in this cell's folded zone, is forbidden or nearly so: its Kane energy 2|p|²/m is under 0.01 eV. The first transition at that point whose mean Kane energy is 1 eV or more lies 3.04 eV higher.", "Direct absorption that is under 1 per μm, but can still matter in a thick piece, begins at the least direct gap of 3.22 eV.", "Some polarisation reaches 1 per μm at 5.75 eV, but from 5.84 to 6.26 eV none does, and only at 6.26 eV do they all. By axis, it is first reached at 5.75 eV across c and 6.26 eV along c. In between, the strongest absorption falls back to 0.08 per μm, at 5.98 eV.", "Sunlight (AM1.5G) offers 1.1 mA/cm² above the band gap of 3.20 eV, of which a film 500 nm thick on a mirror, with no reflection at its front, absorbs 0.0. With only the radiative loss of a perfect absorber with that gap, a film's efficiency would be 0.0%.", "A weaker band lies below the main absorption, and the onset at 1 per μm may be either's.", "The remaining notes are on the crystal's structure and ground state.", "The lowest calculated mixture of competing phases rests on the fitted energy of V, with which that metal's compounds are usually off by 0.1 eV for each of its atoms, and seldom by over 0.3. Alloys and other metal-rich compounds of V are left out in r²SCAN+U, and one of them might lower the mixture.", "The magnetic order is undecided, since the lowest states are too close to rank with confidence. The spins lie 8.5 Å or more apart and hardly couple, so they would be paramagnetic at all but the lowest temperatures."]}, "run_times": {"this_property": ["HSE06 single point with band energies (64 atoms, 8 k-points, bands at 2 k-points, spin-polarised): 66 s on 32 vCPUs (Intel Xeon).", "r²SCAN+U single point with independent-particle optics (64 atoms, 128 k-points, 419 bands, k·p interpolation between the k-points, spin-polarised): 2.1 min on 16 vCPUs (AMD EPYC).", "r²SCAN+U single point with independent-particle optics (64 atoms, 128 k-points, 1 k-point for the optics, 99 empty bands, spin-polarised): 3.8 min on 16 vCPUs (Intel Xeon).", "Together these used 2.2 vCPU-hours."]}}